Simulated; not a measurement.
{"formula": "ZrPdPtAl", "space_group": "F-43m", "property": "optical response and colour of a metal", "method": {"name": "r²SCAN", "program": "dft", "known_error": "In our tests on 21 metals, its reflectance near 633 nm missed the measured one by 4 percentage points in the median, but by 19 to 28 in copper, TiN and AuAl₂, and in an earlier test by 38 in VN."}, "notes": ["The spectrum is that of independent particles, without local fields or spin–orbit coupling. The free electrons' damping isn't calculated, but taken as 0.1 eV. The transitions between bands are smeared by 0.1 eV, and their lifetimes, which would smooth peaks and dips, are left out.", "A reflectance is a flat surface's at normal incidence, and the colour is that of its mirror reflection in daylight. They and ε are means over polarisations. The film is free-standing and has that mean ε, and the sunlight is AM1.5G. The sphere is far smaller than the wavelength, and a value for a range is a mean over photon energy. The dip is the lowest clear local minimum from 390 to 750 nm, and its place is only rough.", "The lowest plasmon is taken as the first energy at which ε₁ rises through zero with an ε₂ under 2, or under 5 if that zero is sharp. The strongest peak of energy loss can lie far higher. Over 8 eV ε₁ often grazes zero, so the plasmon can be many eV wide, and another zero could have counted. Its energy hasn't been tested against measurement."], "structure": {"cell": {"a": 6.432}, "sites": [["Zr", "4a", 0, 0, 0], ["Pd", "4c", 0.25, 0.25, 0.25], ["Pt", "4d", 0.75, 0.75, 0.75], ["Al", "4b", 0.5, 0.5, 0.5]], "relaxed_in": "r²SCAN", "starting_structure": "a calculated one from the Open Quantum Materials Database"}, "values": {"unscreened_plasma_energy_of_free_electrons_eV": 4.68, "lowest_plasmon_eV": 15.35, "interband_onset_eV": null, "reflectance_percent": {"450 nm": 30, "550 nm": 40, "633 nm": 42, "650 nm": 43}, "permittivity_at_633_nm": {"ε1": 0.76, "ε2": 11}, "dip_in_reflectance": {"wavelength_nm": 440, "reflectance_percent": 28}, "interband_ε2": {"0.5 eV": 42, "0.75 eV": 53, "1 eV": 41, "1.25 eV": 19, "1.5 eV": 11, "2 eV": 11, "3 eV": 6.9, "5 eV": 13}, "colour_CIELAB": {"L*": 70, "a*": -2, "b*": 9, "C*": 10}, "sunlight_absorbed_by_an_opaque_piece_percent": 45, "daylight_through_a_10_nm_film_percent": 39, "absorption_of_a_small_sphere_in_water_um2_per_um3": {"400 to 700 nm": 18, "700 to 1350 nm": 8.1}, "mean_interband_ε2_from_800_to_2500_nm": 33}, "ground_state": {"method": "r²SCAN", "program": "dft", "energy_above_hull_meV_per_atom": 88, "magnetic_order": "none"}, "notes_on_the_results": {"notes": ["The mean ε₁ first rises through zero at 1.88 eV, but with an ε₂ of 11 that is too damped to count as a plasmon. The lowest zero that is sharp, or has little loss, is the plasmon at 15.35 eV.", "Up to 8 eV, the mean ε₂ of the transitions between bands has local peaks of 59 at 0.8 eV, 16 at 3.8 eV and 14 at 5.0 eV. It is already over 1 at 0.3 eV, the lowest energy that is looked at, so no onset is given. A clear window, in which it stays under 1 just above the plasmon, is looked for only where the plasmon lies under 5 eV.", "Between 0.5 and 5 eV, a small sphere of it in water absorbs with its most prominent peak at 2.68 eV, where its cross-section for each volume is 26 μm² per μm³ and ε is 1.4 + 8.1i. By 5 eV that cross-section has risen further, to 35. The sphere's plasmon needs ε₁ near −3.5 and a small ε₂."]}, "run_times": {"this_property": ["r²SCAN single point with independent-particle optics (4 atoms, 1,024 k-points, 63 bands, k·p interpolation between the k-points): 26 s on 4 vCPUs (AMD EPYC)."]}}